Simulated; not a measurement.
{"material": "amorphous As₃₀Ge₂₄Te₂₆Se₂₀", "nominal_atomic_percent": {"As": 30.0, "Ge": 24.0, "Se": 20.0, "Te": 26.0}, "how_its_cells_were_made": "A learned potential (a NEP) cooled 6 melts of about 100 atoms (starting temperature 1200 K) at 0.7 K/ps, under 0.3 GPa, and another, PET-MAD, annealed them. VASP, in r²SCAN+rVV10 without spin, then relaxed each glass's atoms and volume at 0 K. The melts were cooled under a load, which was chosen to bring six trial glasses near their measured densities. So fast a quench leaves more disorder than a real glass has, and the composition may really crystallise or unmix.", "cell": "Number 3 of 6. One cell's values scatter about the glass's.", "atoms_in_the_cell": {"As": 30, "Ge": 24, "Se": 20, "Te": 26}, "structure": {"method": "A learned potential's quench, last relaxed in r²SCAN+rVV10 by our DFT code.", "cubic_cell_side_angstrom": 14.413, "positions_angstrom": {"As": [[8.1, 12.39, 1.46], [9.49, 4.65, 13.08], [4.91, 12.8, 3.86], [3.68, 9.19, 4.1], [11.73, 12.47, 3.19], [4.91, 11.72, 6.09], [4.87, 10.71, 2.51], [7.23, 7.58, 11.54], [8.67, 8.65, 8.58], [13.12, 4.41, 13.93], [7.54, 9.81, 10.46], [7.61, 5.73, 14.41], [11.33, 6.11, 13.76], [8.52, 11.71, 4.72], [1.2, 9.33, 1.55], [7.24, 11.57, 6.83], [6.93, 9.1, 6.89], [10.01, 13.99, 1.53], [13.74, 7.79, 1.88], [12.11, 6.69, 11.51], [3.07, 11.81, 1.2], [2.97, 7.67, 2.25], [0.47, 6.59, 5.44], [1.25, 9.73, 4.03], [6.94, 1.43, 9.62], [7.27, 13.46, 3.56], [2.22, 3.25, 0.37], [11.8, 9.27, 1.28], [1.51, 5.87, 3.28], [8.85, 2.55, 6.9]], "Ge": [[1.33, 10.18, 11.08], [9.51, 13.99, 10.79], [12.93, 0.81, 10.57], [7.1, 4.27, 3.39], [4.81, 8.03, 11.06], [11.18, 13.09, 13.87], [4.26, 3.14, 11.7], [4.63, 4.98, 8.44], [0.15, 12.3, 8.81], [3.56, 4.75, 4.04], [0.06, 6.4, 14.38], [8.25, 4.89, 7.36], [5.32, 1.34, 7.74], [6.55, 13.51, 14.24], [9.85, 3.64, 0.91], [11.95, 4.93, 6.27], [0.58, 2.39, 3.43], [7.01, 1.38, 13.23], [0.32, 4.23, 11.68], [12.09, 9.74, 9.65], [7.19, 5.87, 5.33], [3.79, 11.21, 13.37], [13.93, 13.63, 3.67], [0.32, 9.58, 7.06]], "Se": [[5.16, 5.53, 2.48], [2.33, 5.55, 14.11], [9.22, 1.52, 12.06], [13.39, 11.48, 10.75], [6.82, 4.97, 9.34], [12.57, 6.62, 4.69], [3.53, 2.87, 8.35], [13.58, 8.14, 8.8], [2.23, 12.3, 11.98], [6.08, 11.64, 12.82], [7.69, 13.58, 9.32], [2.02, 10.84, 8.6], [11.26, 14.23, 9.21], [0.47, 0.42, 1.87], [5.21, 9.92, 9.66], [14.22, 7.61, 12.31], [8.89, 5.64, 2.09], [13.27, 11.67, 6.97], [9.77, 12.08, 12.2], [5.27, 0.86, 11.27]], "Te": [[3.43, 8.63, 13.19], [6.54, 2.12, 5.58], [1.58, 12.23, 4.51], [1.77, 2.04, 12.41], [4.63, 6.25, 6.12], [10.29, 3.4, 4.84], [10.71, 8.9, 11.69], [12.73, 3.35, 10.16], [12.29, 3.4, 1.81], [7.51, 8.32, 14.02], [10.45, 13.42, 5.32], [8.29, 1.76, 1.66], [3.89, 13.6, 7.61], [13.06, 11.34, 0.25], [0.75, 0.34, 9.29], [4.2, 14.17, 0.83], [10.48, 6.04, 8.12], [11.91, 9.93, 3.87], [3.3, 2.22, 4.19], [4.89, 3.01, 14.37], [13.06, 0.36, 13.14], [0.06, 4.33, 6.82], [10.41, 10.51, 7.84], [13.7, 1.06, 5.43], [3.05, 6.4, 9.94], [8.17, 8.2, 4.77]]}}, "density": {"method": "The volume that VASP's r²SCAN+rVV10 gave after the learned potential's quench.", "known_error": "It was about 4% under the measured density in 32 chalcogenide glasses and films.", "g_per_cm3": 4.93}, "thermal_conductivity": {"method": "Calculated by the harmonic theory of Allen and Feldman, in r²SCAN+rVV10 without spin, by our plane-wave PAW DFT code. That relaxed the cell's atoms again at its volume, to 0.003 eV/Å, and found its force constants by perturbation theory, at 300 eV and Γ. They were interpolated to 4×4×4 wavevectors, with the long-ranged forces of the Born charges. A mode's diffusivity sums its couplings to the others by the heat flux, and we gave that sum's delta function a Gaussian's standard deviation of 0.38 meV, which is four spacings of the lower half of the modes. The modes have Bose–Einstein statistics, and the structure is frozen at every temperature. Anharmonicity, the long free paths of sound waves, any electrons' heat and a film's interfaces are left out.", "known_error": "It usually reads low, and it failed its check on changes. For about 35 chalcogenide glasses and films at room temperature, it gave a median of about 0.75 of the measured value, and 0.6 to 1.15 for eight in ten. Most bulk selenides read about 0.7, as did Ge₂Sb₂Te₅, the best-measured film, while one laboratory's films and two Te-rich glasses mostly read high. It followed the changes among bulk Ge–Ga–Se glasses, but among like tellurides it did worse than assuming none. Other temperatures are unchecked, and many such glasses soften or crystallise below 600 K.", "at_300_k_w_per_m_k": 0.143, "along_x_y_and_z_at_300_k_w_per_m_k": [0.155, 0.144, 0.131], "by_temperature_w_per_m_k": {"100 K": 0.132, "150 K": 0.138, "200 K": 0.141, "250 K": 0.142, "300 K": 0.143, "400 K": 0.144, "500 K": 0.144, "600 K": 0.145}}, "dielectric_response": {"method": "Perturbation theory in r²SCAN+rVV10 by our DFT code, on one shifted k-point, with the ions' part from the harmonic modes at Γ. One soft mode can dominate that part in a cell.", "known_error": "These weren't checked against measurements, and defect levels in a quenched cell's gap can inflate them. In 99 chalcogenide cells the electronic constant was a median 6% above that of a method in VASP, and the static one 9%. In this cell, the program warned that the k-points may be too few for this response.", "electronic_dielectric_constant": 12.5, "static_dielectric_constant": 17.5, "mean_born_charges_e": {"As": 0.28, "Ge": 2.22, "Se": -1.81, "Te": -0.98}}, "run_times": ["r²SCAN+rVV10 relaxation, perturbation theory with a field and Allen–Feldman sums in our DFT code (100 atoms): 1,074 s on 16 vCPUs (AMD EPYC)."]}